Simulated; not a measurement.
{"formula": "Lu3CuO6", "space_group": "P-1", "property": "band gap under pressure", "method": {"name": "r²SCAN, from cells of slightly less and more volume with the shape and atoms relaxed, at 0 K", "program": "dft", "known_error": "In our tests of r²SCAN on nine mostly stiff crystals without moments, the gap's dE/d ln V was on average 1.0 eV from the measured one and its dE/dP 7 meV per GPa, though a soft crystal's error per GPa can be many times that."}, "notes": ["The remaining notes are on the crystal's structure and ground state.", "In our tests on oxides and fluorides of Cu or Ag that is beyond divalent, the gap in r²SCAN was typically 45 to 65% narrower than HSE06's, which may itself be too wide."], "caution": "Some of these results are doubtful; see the notes after them.", "values": {"gap_slope_with_pressure_meV_per_GPa": 5.3, "gap_slope_with_log_volume_eV": -0.87, "least_direct_gap_slope_with_log_volume_eV": -0.08, "hydrostatic_bulk_modulus_GPa": 165}, "structure": {"cell": {"a": 3.459, "b": 5.314, "c": 6.786, "alpha": 90.28, "beta": 102.15, "gamma": 91.86}, "sites": [["Lu", "1a", 0, 0, 0], ["Lu", "2i", 0.3912, 0.4658, 0.7314], ["Cu", "1b", 0, 0, 0.5], ["O", "2i", 0.1253, 0.8111, 0.2967], ["O", "2i", 0.155, 0.3019, 0.3939], ["O", "2i", 0.4742, 0.7417, 0.9729]], "relaxed_in": "r²SCAN", "starting_structure": "a calculated one, made by putting other elements into a structure from the Materials Project or the Crystallography Open Database and relaxing it with the learned potential PET-OMat"}, "ground_state": {"method": "r²SCAN", "program": "dft", "energy_above_hull_meV_per_atom": 25, "band_gap_eV": 0.64, "magnetic_order": "none"}, "notes_on_the_results": {"notes": ["With 2% less and more volume (steps of 0.02 in ln V), and the shape and atoms relaxed, the pressure changes by +3.42 and −3.16 GPa, which is a bulk modulus of 165 GPa. Each 1% of volume changes a by 0.34%, b by 0.23% and c by 0.39%, and the angles too.", "The r²SCAN gap changes by +17 meV when squeezed and by −18 meV when stretched, so dE/d ln V is −0.87 eV and dE/dP is 5.3 meV per GPa.", "The least direct gap changes by +1 meV when squeezed and by −2 meV when stretched, so its dE/d ln V is −0.08 eV and its dE/dP is 0.5 meV per GPa.", "A slope of under 1 eV in the volume is within the method's error, so even its sign is unsure."]}, "run_times": {"this_property": ["r²SCAN relaxation in a fixed cell, 9 runs (10 atoms, 330 k-points): from 14 s (2 steps) to 25 s (5 steps) on 16 vCPUs (AMD EPYC), summing to 2.8 min.", "r²SCAN single point with band energies, 3 runs (10 atoms, 192 k-points, bands at 131 k-points): 8 to 13 s each on 16 vCPUs (AMD EPYC), summing to 31 s.", "Together these used 53 vCPU-minutes."]}}